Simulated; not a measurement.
{"formula": "Ca2TiNi3As4", "space_group": "P-4m2", "property": "magnetic ground state among collinear orders", "method": {"name": "r²SCAN", "program": "dft", "known_error": "On metals with no moment on V to Ni or in an f shell in our tests, it told rightly whether a magnet has a net moment or is an antiferromagnet in 4 of 7, gave moments to 7 of 18 that have no magnetic order, and made weak magnets' moments several times too large. Its competing phases and elements may have used any of our builds. Put on one zero, their energies agreed within 0.13 meV per atom in nine of ten, but about one magnetic run in fifty ended in another state."}, "notes": ["The moments are spins alone, and a site's is that within a sphere whose radius is about 0.4 of its atom's shortest bond.", "The polarisation is averaged over about 0.1 eV."], "caution": "Some of these results are doubtful; see the notes after them.", "structure": {"cell": {"a": 4.129, "c": 10.014}, "sites": [["Ca", "2g", 0, 0.5, 0.2685], ["Ti", "1a", 0, 0, 0], ["Ni", "1b", 0.5, 0.5, 0], ["Ni", "2g", 0, 0.5, 0.6157], ["As", "1c", 0.5, 0.5, 0.5], ["As", "1d", 0, 0, 0.5], ["As", "2g", 0, 0.5, 0.856]], "relaxed_in": "r²SCAN", "starting_structure": "a calculated one from the Alexandria database"}, "values": {"magnetic_order": "ferromagnetic", "kind_of_order_is_decided_in_this_method": false, "net_moment_μB_per_formula_unit": 0.33, "magnetisation_T": 0.022, "site_moments_μB": {"Ti": 0.26}, "spin_polarisation_at_fermi_level_percent": 42, "list_of_orders": [{"order": "parallel spins", "energy_meV_per_magnetic_atom": 0}, {"order": "spins opposed in all of the Ti–Ti pairs at 10.01 Å", "energy_meV_per_magnetic_atom": 0.3}, {"order": "no moments", "energy_meV_per_magnetic_atom": 6.4}]}, "ground_state": {"method": "r²SCAN", "program": "dft", "energy_above_hull_meV_per_atom": 62}, "notes_on_the_results": {"notes": ["By their coarse meshes of k-points, the list's energies can be several meV off.", "The magnetic order is undecided, since the lowest states are too close to rank with confidence. One of them has opposed spins and no net moment, and the values are for another. DFT often gives a metal weak moments that the real one lacks, so this one's may not be real.", "This is the lowest state found from seven collinear starts. The list's distances and energies, per Ti, are from rougher runs with fewer k-points, on the structure relaxed from parallel spins. With the full k-points, and relaxed only where that promised a gain, the best other state lies 0.4 meV per Ti higher."]}}